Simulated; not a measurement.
{"formula": "Ba3MgSi2", "space_group": "Ibam", "property": "band gap", "method": {"name": "HSE06, without phonons or spin–orbit coupling, but for the values that name the coupling", "program": "dft"}, "notes": ["The change that spin–orbit coupling makes to the gap is from HSE06 made self-consistent with it."], "values": {"band_gap_eV": 0.45, "gap_type": "direct", "valence_top_at": "Γ", "conduction_bottom_at": "Γ", "least_direct_gap_eV": 0.45, "band_gap_with_spin_orbit_eV": 0.46, "least_direct_gap_with_spin_orbit_eV": 0.46}, "structure": {"cell": {"a": 7.806, "b": 15.335, "c": 6.966}, "sites": [["Ba", "4a", 0, 0, 0.25], ["Ba", "8j", 0.1877, 0.3197, 0], ["Mg", "4b", 0.5, 0, 0.25], ["Si", "8j", 0.207, 0.6067, 0]], "relaxed_in": "r²SCAN", "starting_structure": "a calculated one from the Alexandria database"}, "ground_state": {"method": "r²SCAN", "program": "dft", "energy_above_hull_meV_per_atom": 77, "band_gap_eV": 0.25, "magnetic_order": "none"}, "notes_on_the_results": {"on_the_method": {"known_error": "In our tests on 27 semiconductors to which it gave under 1 eV, HSE06 missed the measured gap by 0.2 eV on average."}}, "run_times": {"this_property": ["HSE06 single point with band energies, 4 runs (12 atoms): from 21 s (16 k-points, bands at 4 k-points) to 47 s (48 k-points, bands at 9 k-points) on 16 vCPUs (AMD EPYC), summing to 2.4 min.", "r²SCAN+SOC single point with band energies (12 atoms, 32 k-points, with a search for the band edges over many further k-points): 25 s on 16 vCPUs (AMD EPYC).", "HSE06+SOC single point (12 atoms, 16 k-points): 67 s on 16 vCPUs (AMD EPYC).", "HSE06+SOC single point with band energies (12 atoms, 16 k-points, bands at 4 k-points): 2.5 min on 16 vCPUs (AMD EPYC).", "Together these used 1.7 vCPU-hours."]}}